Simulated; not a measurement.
{"material": "amorphous SiO₂/largely crystalline HfO₂ with an oxide layer of 50% Pb and 50% Sr", "family": "dipole layers between amorphous silica and largely crystalline hafnia", "design": {"dopant": "Sr", "codopant": "Pb", "share": 50}, "added_cations_1e14_per_cm2": {"Pb": 3.63, "Sr": 3.63}, "method": "Learned potentials made this structure. NEP89 quenched the two films, and PET-MAD relaxed them, and then, with every mass set to 25 u, melted the middle of the stack at 5000 K, held it at 3200 K for 4.5 ps, cooled it to 1400 K in 9 ps and then to 100 K, and relaxed it. r²SCAN at 500 eV (PAW, Γ point, dipole correction) then relaxed it for up to 12 steps, towards 0.12 eV/Å. Atoms tagged 0 stayed where the potentials put them, and those tagged 2 moved as one body. The undoped stacks' and crystalline oxides' values were calculated beforehand in the DFT code, with the same PAW files. A threshold shift is the vacuum step of a blank, which is the same stack with a layer of HfO₂, less this stack's.", "check_against_measurements": "This method missed its check: for six elements, differences between mean shifts were 0.32 V off, where 0.25 was allowed and predicting no change gives 0.44. That supports a large change's direction, and not its size. The other quantities are unchecked. No measured shift was compared for Pb. Measured with Sr alone, in other stacks: the most negative of five caps of unknown dose (Kirsch et al., Applied Physics Letters, 2008), whose shifts were 0.25 to 0.6 V in size (Sivasubramani et al., VLSI Symposium 2007).", "limits": "There is no silicon channel, gate metal or fixed charge, and the layer was put at the interface by hand. The potentials have no explicit long-range electrostatics. PET-MAD's energies favour large dipoles more than r²SCAN's do, so it probably exaggerates differences between layers. The slab's free faces can set its gap. The melt's height is fixed by an assumed volume for each oxide, which the added thickness mostly repeats.", "note": "This is one small glass. Its step scatters from glass to glass by 0.6 to 1.2 V, depending on the layer, so only the mean of many is a prediction. A state's shares are as the DFT code divides it among the atoms, and another division would give other shares.", "zero_of_the_shifts": "The blank only adds HfO₂ to HfO₂, which should shift nothing, yet its vacuum step lies 0.26 ± 0.05 V from that of the stack with no layer, for an unknown cause. So the zero of these shifts is unsure by about that much, and those from the blank were mostly more negative than the measured ones.", "threshold_shift_of_all_cells_V": {"mean": -1.064, "standard_error": 0.081, "cells": 126, "mean_from_the_stack_with_no_layer": -0.791}, "r2SCAN": {"vacuum_step_hafnia_less_silica_eV": 0.023, "slab_gap_eV": 4.061, "highest_filled_state_shares": {"Si": 0.02, "O": 0.81, "Hf": 0.02, "Sr": 0.01, "Pb": 0.14}, "lowest_empty_state_shares": {"Si": 0.04, "O": 0.43, "Hf": 0.02, "Sr": 0.03, "Pb": 0.49}, "threshold_shift_V": -2.165, "largest_force_left_eV_per_angstrom": 0.12, "dopants": {"Pb": {"effective_coordination_number": 3.28, "oxygen_bond_angstrom": 2.348, "share_of_its_oxygens_on_Si": 0.92, "share_of_its_oxygens_on_Hf": 0.17}, "Sr": {"effective_coordination_number": 5.51, "oxygen_bond_angstrom": 2.55, "share_of_its_oxygens_on_Si": 0.67, "share_of_its_oxygens_on_Hf": 0.5}}, "Si_O_Si_bridges": 40, "oxygens_on_one_Si": 16, "O_O_bonds": 0}, "structure_from_the_learned_potentials": {"cell_angstrom": [10.5, 10.5, 29.0], "elements": "Si Si O O O Si O Si Si O O Si O O Si O O O O O O Si O O Si Si Si Si O O O Si O O O O Si O Si O O O O O Si O O O Si O O Si O Si O O Si O O O Si O Si O O O O O Si O Si O Hf O Hf O O O O O O O O O Hf Hf Hf Hf O O O O O O O Hf Hf Hf O O O O O Hf Hf O O O O Hf O Hf O O O Hf O Hf Hf O Hf O O Hf O O O O Hf Hf Hf O Hf O O O O O Hf O Hf O O O Sr Pb Sr O O Sr O O O Sr Pb Pb O O Pb O", "tags": "1101001110111000010010110100001001100010000000110111110001011111001110111111111111212121212221121122212222212222121221221212122121211121211112221111111111111111", "positions_angstrom": [[9.408, 7.771, 12.792], [5.709, 7.518, 9.331], [6.332, 1.3, 5.009], [5.868, 5.508, 13.432], [5.314, 8.679, 8.216], [4.929, 1.329, 5.862], [3.982, 2.247, 11.446], [8.532, 4.042, 10.36], [2.971, 9.93, 12.742], [9.841, 3.925, 6.736], [8.52, 2.533, 10.95], [0.398, 2.607, 15.856], [1.55, 3.074, 11.303], [1.359, 10.039, 5.255], [8.41, 9.022, 7.203], [3.289, 8.158, 5.436], [5.456, 6.79, 6.232], [0.232, 6.853, 12.639], [3.045, 9.826, 7.448], [9.927, 9.384, 6.774], [4.433, 6.584, 9.822], [8.284, 3.799, 7.197], [4.535, 10.329, 12.25], [7.532, 8.672, 18.194], [10.483, 0.13, 5.9], [7.518, 8.198, 16.55], [7.74, 1.018, 5.783], [6.879, 6.454, 6.926], [4.402, 2.863, 5.942], [0.426, 1.409, 6.771], [2.217, 0.893, 12.777], [3.821, 6.833, 6.215], [3.861, 0.31, 5.172], [8.152, 4.355, 13.899], [7.637, 4.998, 11.333], [8.003, 7.577, 6.598], [0.567, 2.962, 7.162], [3.082, 6.84, 7.693], [2.636, 2.424, 12.397], [7.867, 2.301, 6.77], [8.279, 9.181, 8.795], [9.19, 0.723, 5.029], [6.716, 6.516, 8.546], [3.444, 5.372, 5.588], [4.472, 10.071, 8.222], [1.948, 3.514, 6.588], [0.341, 4.265, 15.734], [4.109, 0.094, 9.693], [2.856, 9.693, 5.818], [8.038, 6.934, 13.2], [10.084, 4.613, 10.439], [3.384, 5.75, 8.871], [6.516, 8.288, 10.52], [7.397, 5.428, 12.939], [8.104, 3.951, 8.789], [0.556, 2.949, 8.78], [3.469, 4.04, 6.538], [8.95, 7.407, 16.564], [7.447, 10.14, 6.565], [2.31, 8.996, 11.637], [7.52, 1.367, 11.504], [6.178, 1.342, 10.586], [1.001, 3.901, 10.03], [9.654, 9.035, 13.707], [3.98, 4.497, 8.043], [5.157, 0.792, 7.396], [2.083, 5.13, 9.664], [8.172, 10.416, 11.154], [4.701, 0.86, 10.99], [7.414, 4.981, 6.502], [7.998, 9.02, 10.387], [9.106, 8.101, 11.138], [7.598, 4.624, 19.968], [9.521, 2.126, 16.631], [7.535, 9.998, 19.917], [2.434, 3.189, 20.368], [9.235, 8.433, 20.304], [5.798, 5.67, 20.16], [9.663, 5.661, 19.63], [7.77, 3.409, 18.435], [5.83, 3.226, 20.157], [2.364, 0.441, 20.052], [2.378, 9.557, 23.983], [7.573, 0.873, 18.333], [2.375, 2.872, 22.457], [2.332, 1.902, 18.532], [5.875, 8.121, 22.463], [9.296, 7.336, 18.637], [4.126, 6.718, 21.977], [9.357, 0.394, 20.126], [9.377, 9.553, 23.988], [7.625, 9.24, 22.17], [2.375, 1.496, 23.93], [9.334, 3.22, 20.413], [5.846, 0.47, 20.125], [4.128, 0.207, 23.554], [2.558, 7.343, 18.478], [9.367, 1.912, 18.684], [2.376, 6.747, 23.932], [0.626, 9.24, 22.167], [0.629, 6.719, 21.976], [5.995, 2.82, 16.431], [0.626, 3.99, 22.164], [5.876, 2.873, 22.457], [7.627, 0.206, 23.556], [2.373, 4.305, 23.984], [7.624, 6.72, 21.976], [7.572, 6.086, 18.503], [4.125, 1.469, 21.973], [7.626, 5.456, 23.556], [0.628, 1.468, 21.972], [9.376, 2.872, 22.457], [0.582, 0.651, 18.354], [5.877, 4.301, 23.986], [5.95, 8.436, 20.319], [4.125, 5.456, 23.558], [7.627, 1.468, 21.973], [5.798, 7.145, 18.714], [0.627, 5.456, 23.555], [9.376, 6.743, 23.93], [0.648, 9.827, 19.895], [4.126, 3.991, 22.169], [3.872, 3.397, 18.244], [9.376, 8.122, 22.461], [0.616, 8.29, 18.446], [4.129, 9.243, 22.166], [9.376, 1.492, 23.926], [7.188, 1.534, 13.045], [2.377, 8.123, 22.46], [4.144, 9.97, 19.893], [0.627, 0.207, 23.553], [4.19, 6.0, 18.266], [4.068, 4.575, 19.832], [4.19, 8.576, 18.397], [5.875, 9.55, 23.991], [3.095, 9.196, 14.183], [9.377, 4.303, 23.984], [2.389, 8.463, 20.322], [5.858, 2.112, 18.269], [2.195, 7.002, 16.54], [0.658, 4.427, 20.082], [5.877, 1.491, 23.924], [7.627, 3.991, 22.167], [5.873, 6.742, 23.932], [8.119, 4.578, 16.368], [10.492, 4.198, 13.427], [8.696, 0.55, 14.666], [2.983, 3.365, 13.639], [4.145, 0.87, 18.284], [5.523, 3.027, 14.031], [7.205, 9.288, 15.443], [6.224, 7.17, 16.513], [1.86, 2.228, 16.504], [2.825, 4.563, 16.186], [1.227, 8.724, 15.405], [5.526, 7.911, 14.297], [0.601, 3.252, 18.541], [2.163, 5.672, 19.611], [1.041, 7.629, 10.654], [0.13, 2.059, 14.351]]}, "structure_after_r2SCAN": {"cell_angstrom": [10.5, 10.5, 29.0], "elements": "Si Si O O O Si O Si Si O O Si O O Si O O O O O O Si O O Si Si Si Si O O O Si O O O O Si O Si O O O O O Si O O O Si O O Si O Si O O Si O O O Si O Si O O O O O Si O Si O Hf O Hf O O O O O O O O O Hf Hf Hf Hf O O O O O O O Hf Hf Hf O O O O O Hf Hf O O O O Hf O Hf O O O Hf O Hf Hf O Hf O O Hf O O O O Hf Hf Hf O Hf O O O O O Hf O Hf O O O Sr Pb Sr O O Sr O O O Sr Pb Pb O O Pb O", "tags": "1101001110111000010010110100001001100010000000110111110001011111001110111111111111212121212221121122212222212222121221221212122121211121211112221111111111111111", "positions_angstrom": [[9.492, 7.659, 12.705], [5.711, 7.518, 9.333], [6.332, 1.3, 5.009], [5.761, 5.603, 13.169], [5.314, 8.679, 8.216], [4.929, 1.329, 5.862], [3.942, 2.268, 11.426], [8.522, 4.044, 10.337], [2.85, 9.952, 12.63], [9.841, 3.925, 6.736], [8.498, 2.536, 10.933], [0.055, 2.461, 15.654], [1.495, 3.09, 11.27], [1.359, 10.039, 5.255], [8.41, 9.022, 7.203], [3.289, 8.158, 5.436], [5.456, 6.79, 6.232], [0.326, 6.8, 12.42], [3.045, 9.826, 7.448], [9.927, 9.384, 6.774], [4.432, 6.59, 9.82], [8.284, 3.799, 7.197], [4.444, 10.333, 12.198], [7.128, 8.489, 17.891], [10.483, 0.13, 5.9], [7.127, 8.003, 16.265], [7.74, 1.018, 5.783], [6.879, 6.454, 6.926], [4.402, 2.863, 5.942], [0.426, 1.409, 6.771], [2.139, 0.928, 12.727], [3.821, 6.833, 6.215], [3.861, 0.31, 5.172], [7.908, 4.263, 13.753], [7.581, 5.016, 11.213], [8.003, 7.577, 6.598], [0.567, 2.962, 7.162], [3.082, 6.84, 7.693], [2.567, 2.443, 12.351], [7.867, 2.301, 6.77], [8.279, 9.181, 8.795], [9.19, 0.723, 5.029], [6.716, 6.516, 8.546], [3.444, 5.372, 5.588], [4.472, 10.071, 8.222], [1.948, 3.514, 6.588], [0.018, 4.121, 15.604], [4.064, 0.121, 9.664], [2.856, 9.693, 5.818], [8.145, 6.816, 13.094], [10.059, 4.637, 10.391], [3.384, 5.752, 8.872], [6.52, 8.282, 10.522], [7.308, 5.437, 12.805], [8.104, 3.951, 8.789], [0.556, 2.949, 8.78], [3.469, 4.04, 6.538], [8.518, 7.147, 16.295], [7.447, 10.14, 6.565], [2.197, 9.123, 11.436], [7.467, 1.378, 11.444], [6.136, 1.339, 10.51], [0.975, 3.929, 10.009], [9.746, 8.876, 13.696], [3.98, 4.497, 8.043], [5.157, 0.792, 7.396], [2.071, 5.143, 9.649], [8.142, 10.422, 11.148], [4.659, 0.878, 10.963], [7.414, 4.981, 6.502], [7.997, 9.021, 10.384], [9.135, 8.125, 11.096], [7.14, 4.422, 19.693], [9.148, 1.948, 16.352], [7.09, 9.797, 19.639], [1.982, 2.969, 20.078], [8.783, 8.22, 20.021], [5.343, 5.468, 19.86], [9.238, 5.435, 19.284], [7.35, 3.205, 18.169], [5.397, 3.021, 19.876], [1.927, 0.22, 19.779], [1.917, 9.315, 23.682], [7.135, 0.674, 18.049], [1.915, 2.631, 22.156], [1.919, 1.686, 18.282], [5.414, 7.88, 22.162], [8.865, 7.135, 18.36], [3.665, 6.477, 21.676], [8.918, 0.188, 19.843], [8.917, 9.311, 23.687], [7.165, 8.999, 21.869], [1.914, 1.255, 23.629], [8.895, 3.007, 20.124], [5.405, 0.263, 19.859], [3.667, -0.034, 23.254], [2.114, 7.13, 18.2], [8.932, 1.699, 18.419], [1.916, 6.505, 23.632], [0.166, 8.998, 21.866], [0.168, 6.478, 21.675], [5.587, 2.717, 16.192], [0.165, 3.748, 21.864], [5.415, 2.632, 22.157], [7.166, -0.036, 23.255], [1.913, 4.064, 23.683], [7.164, 6.479, 21.676], [7.125, 5.895, 18.238], [3.664, 1.228, 21.673], [7.166, 5.215, 23.255], [0.168, 1.227, 21.671], [8.916, 2.631, 22.156], [0.154, 0.431, 18.077], [5.417, 4.06, 23.686], [5.508, 8.226, 20.011], [3.665, 5.215, 23.257], [7.167, 1.227, 21.672], [5.35, 6.947, 18.403], [0.166, 5.214, 23.254], [8.916, 6.502, 23.629], [0.208, 9.61, 19.617], [3.666, 3.749, 21.868], [3.463, 3.182, 17.993], [8.916, 7.881, 22.16], [0.174, 8.083, 18.165], [3.669, 9.001, 21.865], [8.916, 1.251, 23.625], [7.06, 1.521, 12.961], [1.917, 7.881, 22.159], [3.713, 9.756, 19.612], [0.166, -0.034, 23.252], [3.748, 5.789, 17.963], [3.627, 4.375, 19.564], [3.734, 8.372, 18.108], [5.415, 9.309, 23.691], [2.919, 9.147, 14.024], [8.916, 4.061, 23.684], [1.937, 8.238, 20.032], [5.428, 1.936, 17.988], [1.8, 6.877, 16.247], [0.212, 4.204, 19.794], [5.417, 1.249, 23.624], [7.166, 3.749, 21.866], [5.413, 6.5, 23.632], [7.887, 4.446, 16.203], [10.263, 4.143, 13.327], [8.49, 0.343, 14.484], [2.884, 3.405, 13.58], [3.722, 0.655, 18.008], [5.416, 3.089, 13.835], [6.922, 9.094, 15.125], [5.782, 7.051, 16.225], [1.498, 2.015, 16.262], [2.561, 4.408, 15.965], [1.074, 8.846, 15.375], [5.158, 7.865, 14.015], [0.16, 3.03, 18.257], [1.72, 5.439, 19.299], [1.008, 7.675, 10.47], [-0.156, 2.0, 14.105]]}, "run_times": ["melt and quench of 2 cells with the learned potential PET-MAD, 64 runs (160 atoms): 3,573 to 6,079 s each on 4 vCPUs (AMD EPYC, Intel Xeon).", "r²SCAN relaxation, 128 runs (160 atoms): 104 to 586 s each on 16 vCPUs (AMD EPYC, Intel Xeon).", "HSE06 single point, 4 runs (160 atoms): 405 to 635 s each on 16 vCPUs (AMD EPYC)."]}